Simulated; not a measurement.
{"formula": "Sn3O4", "space_group": "P2_1/c", "property": "point defect", "of": {"defect": "N on O's site", "site": ["O", "4e", 0.0965, 0.1975, 0.7245]}, "method": {"name": "r²SCAN+rVV10 supercell at one k-point, searched from several starting structures in PBEsol, relaxed in VASP, given its energies by single points in our DFT code, corrected for its size, and set against HSE06's band edges, with VASP's changes of energy in a larger supercell of 112 atoms", "program": "VASP 6.6.1 for the supercells' structures, with our DFT code for their energies, our DFT code for the band edges and the permittivity, and pydefect 0.10.1 for the correction", "known_error": "Twenty-four acceptors' levels were 0.26 eV from measured ones on average, and mostly too deep, and localised holes were up to 0.8 eV too deep; formation energies were 0.5 eV off for Schottky and Frenkel pairs, nearly all in halides, and a like calculation of neutral oxygen vacancies was 0.8 eV off; those tests had no larger supercell, with which 21 acceptors' error fell from 0.22 to 0.16 eV. All those tests but the oxygen vacancies' had VASP's energies for the supercells, and not our DFT code's. The cells weren't relaxed again in our DFT code, which would usually change the energies only slightly. A capture's relaxation and emission peak are more sensitive to that."}, "notes": ["N₂ and O₂ are taken as no richer than at 1000 K and 1 bar, and all else is at 0 K.", "Only the nearest neighbours are listed, so longer bonds may be left out. An element's sites are numbered in the order in which the structure lists them. HSE06 often makes so wide a gap too narrow, by a few tenths of an eV or, in the widest, by over 2 eV, so levels may lie further from one edge or both than is given, and one just inside the true gap may be missed. The edges' error also passes into the formation energies of charged states, and of those with a shallow or localised carrier.", "The remaining notes are on the crystal's structure and ground state.", "The gap in r²SCAN+rVV10 is typically 20 to 30% too narrow, by our tests."], "caution": "Some of these results are doubtful; see the notes after them.", "structure": {"cell": {"a": 8.142, "b": 4.843, "c": 5.751, "beta": 94.85}, "sites": [["Sn", "2a", 0, 0, 0], ["Sn", "4e", 0.3263, 0.0018, 0.7091], ["O", "4e", 0.0965, 0.1975, 0.7245], ["O", "4e", 0.2313, 0.6802, 0.5028]], "relaxed_in": "r²SCAN+rVV10", "starting_structure": "a calculated one from the Materials Cloud three-dimensional crystals database, as copied in the data set Massive Atomic Diversity"}, "values": {"host_band_gap_eV": 2.49, "stable_charges": [0, -1], "further_charges_may_be_stable": true, "transition_levels": [{"charges": "0/-1", "above_valence_band_eV": 0.91, "below_conduction_band_eV": 1.58, "kind": "hole localised at the defect"}], "formation_energy_with_fermi_level_at_valence_band_top_eV": {"0": 2.51, "-1": 3.42}, "formation_energy_with_fermi_level_in_mid_gap_eV": 2.18, "growth_for_these_energies": {"favours_the_defect": "most", "chemical_potentials_from_elements_at_0_K_eV": {"N": -1.03, "O": -2.93}, "in_equilibrium_with": ["the phases into which the crystal would decompose, in its place", "N₂ gas at 1000 K and 1 bar", "elemental Sn"]}, "unpaired_electrons": {"0": 1, "-1": 0}, "capture_of_a_carrier": {"charge_before": 0, "captures": "electron", "zero_phonon_line_eV": 1.58, "relaxation_energy_eV": 0.61, "mean_phonon_energy_meV": 47, "huang_rhys_factor": 13.1, "classical_barrier_to_nonradiative_capture_eV": 0.38, "emission_peak_if_radiative_eV": 0.97, "emission_width_at_300_K_eV": 0.47}}, "ground_state": {"method": "r²SCAN+rVV10", "program": "our DFT code", "energy_above_hull_meV_per_atom": 25, "magnetic_order": "none"}, "notes_on_the_results": {"notes": ["Charges from +1 to −1 were calculated, in a supercell of 56 atoms whose images lie 9.7 Å apart. There, at one mean-value k-point, away from Γ, VASP relaxed 47 defect structures with PBEsol, and then, with r²SCAN+rVV10, the best at each charge that the defect held. A relaxation stops, often at its first step in the second functional, once it is predicted to gain under 4 meV more in the first or 8 meV in the second, and that gain is counted. One that runs out of steps may have up to 50 meV left. The size correction (after Kumagai and Oba) uses a static permittivity of 10.6 to 11.9 by axis. Each of two sites of O had its own search through the charges. The numbers here are for the site O1, on which the defect costs least in r²SCAN+rVV10, to within 0.05 eV, at a charge of 0.", "Aligned by the mean electrostatic potential, HSE06's valence-band top lies 0.27 eV below r²SCAN+rVV10's, and its conduction-band bottom 0.15 eV above r²SCAN+rVV10's, whose gap is 2.07 eV with the supercell's settings. These values leave out spin–orbit coupling, which hardly changes the ground state's gap. Unless it is said below, a deep level stays put while those edges move, so its depth changes by that edge's shift.", "The formation energies and levels are from single points in our DFT code with r²SCAN+rVV10, at the same k-point, on the structures that VASP relaxed: the perfect cell's and the defect's at charges of +1, 0 and −1, and also as the trapped hole distorts it. The elements' energies are our DFT code's too, as the chemical potentials are. The structures, the spins, the orbitals that decide which states count, the changes in the larger supercell and the relaxation that follows a capture are VASP's. So are r²SCAN's own gap and band edges above. Any other structure's energy is VASP's, plus the two codes' difference at the nearest of those charges.", "With r²SCAN+rVV10, VASP also relaxed the states that are stable or nearly so in a larger supercell, of 112 atoms whose images lie 12.7 Å apart, and corrected them likewise. That changed their energies by −0.02 eV at 0, −0.02 eV at 0 with the hole trapped and 0.00 eV at −1. The results include those changes, while the structures, the relaxation that follows a capture and any other state's energy are the first cell's. Counting from the valence-band top, the first cell alone gave (0/−1) at 0.89 eV.", "At the level (0/−1) the hole is localised on a single N (one with 3 Sn neighbours). Its energy is taken from the orbital that it empties, in the distorted cell with that orbital filled, since r²SCAN would spread it out, and moves with the valence-band top from r²SCAN to HSE06. It isn't known whether the defect can turn positive, since no starting structure put a second hole into the first one's distortion.", "At a charge of −1, it has 3 Sn at 2.03 to 2.06 Å, where O had 3 Sn at 2.06 to 2.11 Å. At a charge of 0 the defect has the localised hole. 67% of its orbital is on one N. The N's 3 bonds to Sn, of 2.03 to 2.06 Å, lengthen by between 0.05 and 0.08 Å. The N moves 0.20 Å relative to those neighbours.", "These energies put the crystal 25 meV per atom above its competing phases of other formulas, which is within the functional's error, so it is taken as level with them, which narrows the chemical potentials' range or fixes them.", "At a charge of 0 the defect can capture an electron from the conduction-band bottom, which frees 1.58 eV. The atoms then move, by 3.0 amu^½ Å in mass-weighted distance, and give 0.61 eV to phonons, so the emission peaks at 0.97 eV. Of that relaxation, 0.20 eV is the correction for the cell's size, mostly for the ions' polarisation beyond it. The motion and its forces are only those within the cell. By the forces that set off that motion, the phonons' mean energy is 47 meV, and so the Huang–Rhys factor is 13. That makes the band 0.40 eV wide at half its height in the cold, and 0.47 eV at 300 K. The two states' parabolas cross 0.38 eV up, which is the classical barrier to capture without light. Any error in HSE06's gap passes into these energies. Stiff modes rule the phonons' mean energy, so the Huang–Rhys factor is a lower bound. In our tests in GaN, this method's emission peaks were 0.15 to 0.9 eV too low.", "The levels on the other site are only for information, and are from r²SCAN+rVV10's energies in the first supercell, counted from HSE06's valence-band top. On O2 it costs 0.13 eV less in mid-gap, and has (0/−1) at 0.71 eV.", "With the Fermi level at the valence-band top, the formation energy is 3.72 eV at a charge of +1. By these runs that charge is never stable, and in a larger cell the defect may not keep it."]}, "run_times": {"this_property": ["Our DFT code, r²SCAN single point, 2 runs (14 atoms): 6 s (48 k-points) and 15 s (160 k-points) on 4 vCPUs.", "Our DFT code, r²SCAN single point with band energies, 4 runs (14 atoms): from 7 s (48 k-points, bands at 24 k-points) to 20 s (48 k-points, bands at 97 k-points) on 4 vCPUs, summing to 46 s.", "Our DFT code, HSE06 single point with band energies (14 atoms, 48 k-points, bands at 7 k-points): 1.8 min on 16 vCPUs (AMD EPYC).", "Our DFT code, r²SCAN DFPT Γ-point phonons, permittivity and Born charges with their ground state (14 atoms, 72 k-points, further k-points of its own for the field's response): 45 s on 16 vCPUs (AMD EPYC).", "pydefect, finite-size charge corrections, 69 runs: 2 to 5 s each on 4 vCPUs (AMD EPYC), summing to 3.3 min.", "Our DFT code, r²SCAN+rVV10 single point, 5 runs (56 atoms, 1 k-point): from 48 s to 97 s (spin-polarised) on 4 vCPUs (Intel Xeon), summing to 5.0 min.", "Our DFT code, r²SCAN+rVV10 single point with band energies, 2 runs (14 atoms, 80 k-points): 33 s (bands at 4 k-points) and 35 s (bands at 14 k-points) on 4 vCPUs (Intel Xeon).", "Its runs, timed or not, include those on the perfect crystal, and any on an element, but not those behind its hull of competing phases."]}}